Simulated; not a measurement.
{"formula": "Sc7Cl10", "space_group": "C2/m", "property": "a calculation that gave no result", "of": {"calculation": "magnetocrystalline anisotropy", "settings": {"functional": "r2SCAN", "self-consistent": false}}, "method": {"name": "magnetocrystalline anisotropy, for the crystal as relaxed in r²SCAN", "program": "dft"}, "notes": ["The remaining notes are on the crystal's structure and ground state.", "r²SCAN can choose the wrong magnetic order, or give one to a crystal that really has none."], "caution": "The crystal's structure or ground state is in some doubt; see the notes after the results.", "structure": {"cell": {"a": 18.981, "b": 3.55, "c": 12.334, "beta": 91.31}, "sites": [["Sc", "2a", 0, 0, 0], ["Sc", "4i", 0.1849, 0, 0.531], ["Sc", "4i", 0.3092, 0, 0.7048], ["Sc", "4i", 0.3316, 0, 0.2471], ["Cl", "4i", 0.1028, 0, 0.3571], ["Cl", "4i", 0.1086, 0, 0.8759], ["Cl", "4i", 0.2172, 0, 0.1449], ["Cl", "4i", 0.4121, 0, 0.4043], ["Cl", "4i", 0.4431, 0, 0.883]], "relaxed_in": "r²SCAN", "starting_structure": "a measured one from the Crystallography Open Database"}, "ground_state": {"method": "r²SCAN", "program": "dft", "energy_above_hull_meV_per_atom": 16, "magnetic_order": "ferrimagnetic", "kind_of_order_is_decided_in_this_method": false}, "notes_on_the_results": {"notes": ["The anisotropy is not settled, since second variation couldn't be solved, and self-consistent runs alone aren't made for an order of so low a symmetry. The finest k-mesh has 12 points, with a smearing of 0.05 eV.", "The remaining notes are on the crystal's structure and ground state.", "The magnetic order is undecided, since most of the net moment is that of Sc spins, alone or in chains or layers, on which the other spins' couplings largely cancel, and no order was obtained that differs only in that these alternate.", "The pattern of the opposed spins is in doubt, since the order that was lowest in rougher runs seems to lack a change of structure by which the ground state gained.", "In its magnetic order, a distortion shifts atoms by up to 0.08 Å, which is averaged out in the structure that is given.", "In r²SCAN, a gap as narrow as this crystal's is often half the real one, or less."]}, "run_times": {"this_calculation": ["r²SCAN single point with force-theorem magnetic anisotropy, stopped by an error (68 atoms, 12 k-points, spin-polarised): 12 min on 16 vCPUs (AMD EPYC).", "r²SCAN single point (68 atoms, 12 k-points, spin-polarised): 3.4 min on 16 vCPUs (AMD EPYC).", "pymatgen, Ewald sums of magnetic dipoles: 1 s on 4 vCPUs (AMD EPYC).", "Together these used 4.1 vCPU-hours."]}}